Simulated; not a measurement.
{"formula": "BaAg2ZrF8", "space_group": "P2/m", "property": "effective masses", "method": {"name": "r²SCAN without spin–orbit coupling or phonons, as the bare bands' conductivity masses, averaged over each edge's carriers at 300 K", "program": "The DFT code and BoltzTraP2 26.3.1", "known_error": "We have no test on bands as narrow as its holes', whose masses depend strongly on the functional, and whose real carriers often hop as small polarons, while in our tests the electrons' masses of 12 semiconductors were 8% off HSE06's."}, "notes": ["A carrier's mass is the harmonic mean over directions.", "The distance to the next band is the least at one k-point, among the states within 0.1 eV of the edge.", "Values are capped at 50 mₑ. A heavier mass is only rough, and the interpolation's noise can make it far too light.", "Coordinates of k are in the reciprocal axes of the conventional cell.", "The remaining notes are on the crystal's structure and ground state.", "r²SCAN puts Cu's and Ag's filled d levels too high, so such a compound's gap is typically 1 to 2 eV too narrow, and can close."], "values": {"electron_mass_mₑ": 0.63, "electron_masses_by_direction_mₑ": {"at 9° from the normal to the ab plane": 0.6, "along b": 0.62, "at 9° from a": 0.68}, "electron_density_of_states_mass_mₑ": 0.62, "effective_density_of_conduction_states_at_300_K_per_cm3": 1.2e+19, "conduction_bottom_at": "Γ", "distance_to_the_next_conduction_band_eV": 1.19, "hole_mass_mₑ": 7.7, "hole_masses_by_direction_mₑ": {"along b": 3.2, "normal to the ab plane": 15, "along a": "over 50"}, "hole_density_of_states_mass_mₑ": 13, "effective_density_of_valence_states_at_300_K_per_cm3": 1.2e+21, "valence_top_at": "zone-boundary point k = (0.5, 0, 0)", "distance_to_the_next_valence_band_eV": 0.29}, "structure": {"cell": {"a": 4.416, "b": 7.892, "c": 5.602, "beta": 95.54}, "sites": [["Ag", "2i", 0, 0.247, 0], ["Ba", "1g", 0.5, 0, 0.5], ["Zr", "1h", 0.5, 0.5, 0.5], ["F", "2m", 0.0205, 0, 0.7549], ["F", "2n", 0.1058, 0.5, 0.284], ["F", "4o", 0.399, 0.3045, 0.7149]], "relaxed_in": "r²SCAN", "starting_structure": "a calculated one from the Alexandria database"}, "ground_state": {"method": "r²SCAN", "program": "dft", "energy_above_hull_meV_per_atom": 98, "magnetic_order": "none"}, "notes_on_the_results": {"notes": ["The valence band comes within 0.02 eV of its top at Γ too.", "Holes, whose edge lies at the zone-boundary point k = (0.5, 0, 0): 3.21 mₑ along b, 14.6 normal to the ab plane and 130 along a, with a harmonic mean of 7.75. Their band comes within 0.02 eV of that edge at Γ, where the gap counts as direct. Their density-of-states mass, with all bands and valleys, is 13.4 mₑ. At the edge's own wavevector, the next band lies 0.49 eV lower. Among the states within 0.1 eV of the edge, that vertical distance falls to about 0.29 eV."]}, "run_times": {"this_property": ["r²SCAN single point with band energies, 5 runs (12 atoms, 48 k-points): from 9 s (bands at 92 k-points) to 18 s (bands at 320 k-points) on 16 vCPUs (AMD EPYC), summing to 61 s.", "BoltzTraP2, band interpolation and Boltzmann transport (12 atoms, 4 bands, 491 irreducible k-points): 7 s on 4 vCPUs (AMD EPYC).", "Together these used 17 vCPU-minutes."]}}